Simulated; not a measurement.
{"formula": "Sr2Pd", "space_group": "C2/m", "property": "relaxed structure and formation energy", "method": {"name": "r²SCAN+rVV10", "program": "dft", "known_error": "On layered crystals in our tests, it missed measured formation enthalpies by 0.08 eV per atom and volumes by 1.9% on average. Its competing phases and elements may have used any of our builds. Put on one zero, their energies agreed within 0.13 meV per atom in nine of ten, but about one magnetic run in fifty ended in another state."}, "notes": ["A learned potential took the relaxation's first steps, and DFT finished it. No distortion of lower symmetry was looked for, except any that an order of spins or orbitals brings, so the crystal may be unstable against one.", "The hull is built from a list of measured and predicted phases of these elements, in the same method. Most of those were relaxed by a learned potential and then loosely by DFT, which in a few left the potential's cell as it was.", "In our tests the cohesive energies of 22 transition metals missed by 0.4 eV per atom on average, and a compound carries its elements' errors in proportion.", "The states at the Fermi level are averaged over about 0.1 eV.", "A label such as Sr1 counts that element's sites, in the structure's order."], "caution": "Some of these results are doubtful; see the notes after them.", "structure": {"cell": {"a": 14.139, "b": 4.155, "c": 9.288, "beta": 128.42}, "sites": [["Sr", "4i", 0.074, 0, 0.3853], ["Sr", "4i", 0.3179, 0, 0.9099], ["Pd", "4i", 0.389, 0, 0.3179]], "relaxed_in": "r²SCAN+rVV10", "before_relaxation": {"source": "a calculated one from the Alexandria database", "space_group": "C2/m", "cell": {"a": 13.887, "b": 4.241, "c": 9.277, "beta": 127.33}, "sites": [["Sr", "4i", 0.0742, 0, 0.3822], ["Sr", "4i", 0.3192, 0, 0.911], ["Pd", "4i", 0.3859, 0, 0.3191]]}}, "values": {"formation_energy_eV_per_atom": -0.424, "energy_above_hull_meV_per_atom": 14, "cohesive_energy_eV_per_atom": 3.2, "band_gap_eV": 0.0, "states_at_fermi_level_per_eV_per_atom": 0.51, "unenhanced_sommerfeld_coefficient_mJ_per_K2_per_mol_of_atoms": 1.19, "density_g_per_cm3": 4.38, "volume_Å3_per_atom": 35.63, "magnetic_order": "none", "dimensions_of_bonding": 2, "is_polar": false, "nearest_neighbours_Å": {"Pd–Pd": 2.85, "Sr–Pd": 3.09}, "neighbours": {"Sr1": "4 Pd (2 at 3.09 and 2 at 3.22 Å) and 2 Sr at 3.80 and 3.84 Å", "Sr2": "3 Pd (2 at 3.11 and 1 at 3.26 Å) and 3 Sr (1 at 3.84 and 2 at 3.85 Å)", "Pd": "1 Pd at 2.85 Å and 7 Sr at 3.09 to 3.26 Å"}, "lowest_mixture_of_other_formulas": [{"formula": "Sr7Pd3", "space_group": "Pnma", "share_of_atoms": 0.667, "formation_energy_eV_per_atom": -0.401, "structure_is_by_analogy": true}, {"formula": "Sr3Pd2", "space_group": "R-3", "share_of_atoms": 0.333, "formation_energy_eV_per_atom": -0.512, "structure_is_by_analogy": true}], "energy_above_that_mixture_meV_per_atom": 14}, "notes_on_the_results": {"notes": ["The strongest bonds, judged by their lengths, form layers, and the shortest contact between those is Sr–Sr at 4.31 Å.", "The formation energy is relative to fcc Sr (ferromagnetic in r²SCAN+rVV10, unlike the real metal; the moments lower that metal by about 8 meV per Sr atom) and fcc Pd (ferromagnetic in r²SCAN+rVV10, unlike the real metal; the moments lower that metal by about 10 meV per Pd atom).", "Only estimates put some other structures of this formula higher, so one may still be lower. They rest partly on a stored DFT result in the DFT code's r²SCAN, shifted by a fit to the scale of the DFT code's r²SCAN+rVV10, and partly on structures that a learned potential relaxed, and DFT didn't. The nearest are in space groups Pnma, I4/mmm and Fd-3m, and are estimated to lie about 30, 60 and 125 meV per atom higher.", "The relaxed crystal is itself among the listed phases, one from Alexandria.", "No lower state came from starting with parallel or opposed spins.", "The Sr–Sr contact of 4.31 Å isn't counted as a bond, but is at most 5% longer than the bonds in Sr metal, so the crystal's bonding may well be three-dimensional after all."]}, "run_times": {"relaxation_and_ground_state": ["The learned potential PET-MAD, first guess at the structure, which DFT may not use (6 atoms): 11 s on 4 vCPUs (AMD EPYC).", "r²SCAN+rVV10 single point, 3 runs (6 atoms): from 10 s (160 k-points, light settings) to 21 s (48 k-points, spin-polarised) on 4 vCPUs (AMD EPYC), summing to 43 s.", "r²SCAN+rVV10 single point, 8 runs (spin-polarised, light settings): from 10 s (6 atoms, 160 k-points) to 52 s (12 atoms, 80 k-points) on 16 vCPUs (AMD EPYC), summing to 2.8 min.", "r²SCAN+rVV10 relaxation, 2 runs (6 atoms): 13 s (200 k-points, 6 steps) and 19 s (432 k-points, 5 steps) on 16 vCPUs (AMD EPYC).", "r²SCAN+rVV10 single point with band energies (6 atoms, 225 k-points, bands at 309 k-points): 8 s on 16 vCPUs (AMD EPYC).", "Together these used 59 vCPU-minutes."]}}